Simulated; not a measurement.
{"material": "amorphous SiO₂/largely crystalline HfO₂ with an oxide layer of 50% Ga and 50% In, at 10.9×10¹⁴ cations/cm²", "family": "thinner and thicker dipole layers between amorphous silica and largely crystalline hafnia", "design": {"dopant": "In", "codopant": "Ga", "share": 50, "cations": 12}, "added_cations_1e14_per_cm2": {"Ga": 5.44, "In": 5.44}, "method": "Learned potentials made this structure. NEP89 quenched the two films, and PET-MAD relaxed them, and then, with every mass set to 25 u, melted the middle of the stack at 5000 K, held it at 3200 K for 4.5 ps, cooled it to 1400 K in 9 ps and then to 100 K, and relaxed it. r²SCAN at 500 eV (PAW, Γ point, dipole correction) then relaxed it for up to 12 steps, towards 0.12 eV/Å. Atoms tagged 0 stayed where the potentials put them, and those tagged 2 moved as one body. The undoped stacks' and crystalline oxides' values were calculated beforehand in the DFT code, with the same PAW files. A threshold shift is the vacuum step of a blank, which is the same stack with a layer of HfO₂, less this stack's. The blank's layer has as many cations as this one. What HSE06 adds to the blank is taken from a blank with eight. No cell was tested for whether bonds still join the silica to the hafnia.", "check_against_measurements": "At this dose the method failed its check. With La, Al and Y, mean shifts from the blank were 0.37 V off, where predicting no shift gives 0.29, though the three came out in the measured order. From the stack with no layer, which wasn't the check's zero, they were 0.20 V off. The measured values were interpolated or scaled from other doses, and the other elements and quantities are unchecked at this one. No measured shift was compared for Ga. No measured shift was compared for In.", "limits": "There is no silicon channel, gate metal or fixed charge, and the layer was put at the interface by hand. The potentials have no explicit long-range electrostatics. PET-MAD's energies favour large dipoles more than r²SCAN's do, so it probably exaggerates differences between layers. The slab's free faces can set its gap. The melt's height is fixed by an assumed volume for each oxide, which the added thickness mostly repeats.", "note": "This is one small glass. Its step scatters from glass to glass by 0.6 to 1.2 V, depending on the layer, so only the mean of many is a prediction. A state's shares are as the DFT code divides it among the atoms, and another division would give other shares.", "zero_of_the_shifts": "The blank only adds HfO₂ to HfO₂, which should shift nothing, yet its vacuum step lies 0.41 ± 0.05 V from that of the stack with no layer, for an unknown cause. So the zero of these shifts is unsure by about that much, and those from the blank were mostly more negative than the measured ones. This layer's mean shift is negative from the blank and positive from the stack with no layer, so the calculation doesn't show which way it moves a threshold.", "threshold_shift_of_all_cells_V": {"mean": -0.045, "standard_error": 0.074, "cells": 126, "mean_from_the_stack_with_no_layer": 0.359}, "r2SCAN": {"vacuum_step_hafnia_less_silica_eV": -1.564, "slab_gap_eV": 2.914, "highest_filled_state_shares": {"O": 0.95, "Si": 0.0, "Hf": 0.05, "In": 0.0, "Ga": 0.0}, "lowest_empty_state_shares": {"O": 0.55, "Si": 0.02, "Hf": 0.02, "In": 0.33, "Ga": 0.07}, "threshold_shift_V": -0.381, "largest_force_left_eV_per_angstrom": 0.166, "dopants": {"Ga": {"effective_coordination_number": 3.65, "oxygen_bond_angstrom": 1.826, "share_of_its_oxygens_on_Si": 0.7, "share_of_its_oxygens_on_Hf": 0.15}, "In": {"effective_coordination_number": 4.94, "oxygen_bond_angstrom": 2.152, "share_of_its_oxygens_on_Si": 0.35, "share_of_its_oxygens_on_Hf": 0.43}}, "Si_O_Si_bridges": 40, "oxygens_on_one_Si": 16, "O_O_bonds": 0}, "structure_from_the_learned_potentials": {"cell_angstrom": [10.5, 10.5, 30.0], "elements": "O O O O O Si Si O O O O O O O Si O O Si O O O Si Si Si Si O O Si O O O Si O Si O O O O O O O Si O O O Si O Si O O Si Si O O Si O Si O O Si Si O O O Si O Si O O Si O Si Hf Hf Hf Hf Hf O O O O Hf O O Hf O Hf Hf Hf O O O O Hf O Hf O O O O O O O O O O O O O O O Hf Hf O Hf O Hf O O O Hf O Hf O O O O Hf O Hf O Hf Hf Hf O O O O O O O O O Hf O In O In O O O In Ga O O Ga O Ga O O Ga O O O In O Ga O In Ga O In O O", "tags": "111011110011111000011110100010110000011011011000010000010010110001100001212121212122212122111222111222212211211212212212111122111111212212212211111111111111111111111111111111", "positions_angstrom": [[1.972, 8.921, 13.282], [2.666, 3.741, 12.592], [1.951, 4.684, 10.208], [6.349, 4.383, 5.814], [6.752, 8.868, 9.415], [3.122, 9.105, 12.154], [1.434, 3.982, 11.591], [2.495, 8.629, 10.767], [3.03, 7.819, 6.167], [0.044, 4.913, 8.545], [10.43, 0.417, 9.898], [6.391, 6.586, 13.504], [7.565, 0.339, 10.796], [5.296, 5.863, 11.206], [2.191, 9.063, 14.886], [4.617, 9.996, 6.335], [5.6, 1.878, 5.821], [1.66, 4.864, 8.601], [2.139, 3.711, 7.569], [1.252, 2.362, 11.088], [7.882, 5.509, 11.116], [5.059, 6.703, 12.564], [2.514, 9.374, 9.316], [7.954, 4.515, 6.079], [6.535, 5.233, 10.277], [3.749, 8.804, 8.516], [10.024, 2.492, 7.5], [2.183, 3.877, 5.948], [6.475, 3.622, 9.872], [4.959, 3.397, 7.894], [7.523, 8.527, 11.991], [9.885, 5.22, 13.764], [3.728, 3.622, 5.518], [8.817, 10.15, 6.215], [9.662, 0.844, 5.483], [1.021, 2.878, 5.353], [1.15, 9.013, 8.514], [3.6, 0.169, 12.22], [6.443, 6.224, 9.007], [2.187, 6.271, 8.006], [0.185, 4.559, 12.417], [3.614, 4.53, 13.638], [5.723, 0.973, 8.294], [9.26, 8.706, 10.024], [2.595, 0.449, 9.456], [6.803, 7.678, 8.366], [1.872, 5.429, 5.54], [10.202, 9.527, 8.997], [5.679, 7.827, 7.197], [5.035, 3.796, 13.589], [5.149, 3.364, 6.266], [10.038, 2.383, 5.873], [9.385, 9.998, 7.716], [8.171, 4.303, 7.694], [5.798, 0.552, 6.711], [4.45, 2.331, 10.365], [9.48, 3.697, 8.442], [8.848, 3.365, 5.333], [9.53, 1.689, 12.183], [4.233, 8.568, 7.002], [7.799, 9.253, 10.59], [9.423, 2.952, 9.891], [7.244, 10.468, 6.332], [8.555, 5.945, 5.562], [9.135, 7.288, 6.282], [3.704, 6.099, 13.198], [5.453, 2.489, 9.129], [8.223, 7.359, 7.64], [0.26, 7.228, 6.459], [1.817, 6.752, 6.495], [8.934, 8.699, 5.48], [10.196, 1.771, 10.705], [1.11, 1.157, 24.231], [5.409, 4.688, 20.539], [3.704, 2.907, 23.146], [0.034, 8.136, 20.527], [8.953, 6.407, 23.123], [9.062, 8.083, 19.124], [2.588, 4.656, 22.851], [6.556, 6.514, 20.456], [7.833, 4.658, 22.838], [2.792, 2.967, 19.27], [5.075, 2.911, 24.62], [7.517, 9.901, 24.656], [6.369, 1.155, 24.242], [9.214, 1.245, 19.063], [3.705, 6.409, 23.143], [7.937, 2.879, 19.443], [8.951, 9.907, 23.122], [2.262, 2.905, 24.667], [3.172, 2.669, 17.239], [1.224, 6.472, 20.71], [4.019, 8.046, 19.05], [6.37, 4.657, 24.24], [10.32, 2.907, 24.598], [1.114, 4.654, 24.233], [1.313, 0.65, 18.648], [6.601, 8.576, 18.364], [2.993, 4.676, 15.13], [5.115, 1.163, 22.661], [5.115, 8.157, 22.659], [7.518, 6.407, 24.654], [2.26, 6.407, 24.66], [4.039, 9.81, 21.039], [7.834, 8.156, 22.835], [10.362, 1.16, 22.641], [6.513, 2.905, 20.889], [1.243, 2.726, 20.585], [10.362, 8.161, 22.643], [9.229, 2.93, 21.024], [3.99, 3.077, 20.98], [6.371, 8.154, 24.238], [8.093, 6.191, 19.076], [7.518, 2.908, 24.656], [1.114, 8.158, 24.231], [3.999, 6.36, 20.971], [3.703, 9.91, 23.142], [5.074, 9.91, 24.614], [2.788, 6.267, 17.211], [2.259, 9.908, 24.664], [2.802, 9.854, 19.399], [9.23, 6.292, 20.932], [5.409, 1.148, 20.574], [6.539, 9.861, 20.684], [10.321, 6.408, 24.597], [5.074, 6.409, 24.619], [4.082, 4.669, 18.962], [5.415, 8.166, 20.53], [1.256, 9.838, 20.838], [2.654, 6.394, 19.262], [5.471, 6.297, 16.417], [0.133, 4.611, 20.525], [8.951, 2.908, 23.123], [0.131, 1.041, 20.483], [2.586, 1.159, 22.848], [10.362, 4.655, 22.645], [6.114, 3.552, 16.079], [2.589, 8.161, 22.85], [5.112, 4.662, 22.66], [1.383, 8.253, 18.808], [10.318, 9.913, 24.596], [7.833, 1.156, 22.845], [9.198, 9.923, 20.925], [7.995, 10.02, 19.185], [8.232, 6.358, 16.964], [4.82, 8.256, 16.927], [9.289, 4.531, 19.007], [7.085, 5.344, 15.391], [4.483, 1.13, 15.099], [8.497, 4.456, 14.156], [9.09, 9.861, 17.162], [7.927, 8.319, 16.562], [7.834, 1.218, 12.322], [0.355, 5.24, 15.051], [1.745, 0.01, 15.589], [7.966, 6.794, 12.399], [9.471, 6.744, 13.37], [1.731, 6.09, 15.757], [1.562, 4.644, 19.045], [6.626, 1.176, 13.626], [3.065, 1.377, 10.895], [3.548, 9.95, 17.448], [6.36, 9.052, 15.545], [3.773, 8.773, 15.054], [4.326, 4.578, 16.817], [4.596, 8.339, 12.439], [3.264, 0.994, 16.478], [1.257, 7.995, 15.692], [0.614, 9.626, 17.25], [5.672, 2.477, 14.665], [3.822, 1.167, 19.381], [5.309, 9.955, 14.055], [6.727, 1.226, 18.966], [6.78, 4.528, 18.95]]}, "structure_after_r2SCAN": {"cell_angstrom": [10.5, 10.5, 30.0], "elements": "O O O O O Si Si O O O O O O O Si O O Si O O O Si Si Si Si O O Si O O O Si O Si O O O O O O O Si O O O Si O Si O O Si Si O O Si O Si O O Si Si O O O Si O Si O O Si O Si Hf Hf Hf Hf Hf O O O O Hf O O Hf O Hf Hf Hf O O O O Hf O Hf O O O O O O O O O O O O O O O Hf Hf O Hf O Hf O O O Hf O Hf O O O O Hf O Hf O Hf Hf Hf O O O O O O O O O Hf O In O In O O O In Ga O O Ga O Ga O O Ga O O O In O Ga O In Ga O In O O", "tags": "111011110011111000011110100010110000011011011000010000010010110001100001212121212122212122111222111222212211211212212212111122111111212212212211111111111111111111111111111111", "positions_angstrom": [[2.387, 8.412, 13.367], [2.899, 3.37, 12.406], [2.067, 4.696, 10.179], [6.349, 4.383, 5.814], [6.774, 8.773, 9.521], [3.266, 8.891, 12.09], [1.643, 3.849, 11.499], [2.444, 8.551, 10.755], [3.03, 7.819, 6.167], [0.044, 4.913, 8.545], [10.436, 0.396, 9.868], [6.458, 6.577, 13.355], [7.706, 0.228, 10.806], [5.361, 5.478, 11.165], [2.88, 8.241, 14.897], [4.617, 9.996, 6.335], [5.6, 1.878, 5.821], [1.66, 4.864, 8.601], [2.139, 3.711, 7.569], [1.335, 2.334, 10.891], [7.989, 5.465, 11.042], [5.113, 6.371, 12.471], [2.504, 9.344, 9.329], [7.954, 4.515, 6.079], [6.644, 5.123, 10.193], [3.749, 8.804, 8.516], [10.024, 2.492, 7.5], [2.183, 3.877, 5.948], [6.62, 3.532, 9.762], [4.959, 3.397, 7.894], [7.74, 8.438, 12.104], [10.137, 4.824, 13.804], [3.728, 3.622, 5.518], [8.817, 10.15, 6.215], [9.662, 0.844, 5.483], [1.021, 2.878, 5.353], [1.15, 9.013, 8.514], [3.657, -0.041, 12.158], [6.462, 6.207, 9.011], [2.187, 6.271, 8.006], [0.462, 4.479, 12.392], [3.952, 3.888, 13.53], [5.723, 0.973, 8.294], [9.323, 8.626, 10.018], [2.63, 0.416, 9.464], [6.803, 7.678, 8.366], [1.872, 5.429, 5.54], [10.202, 9.527, 8.997], [5.679, 7.827, 7.197], [5.268, 2.97, 13.469], [5.149, 3.364, 6.266], [10.038, 2.383, 5.873], [9.385, 9.998, 7.716], [8.171, 4.303, 7.694], [5.798, 0.552, 6.711], [4.563, 2.275, 10.369], [9.48, 3.697, 8.442], [8.848, 3.365, 5.333], [9.756, 1.645, 12.158], [4.233, 8.568, 7.002], [7.888, 9.144, 10.633], [9.432, 2.942, 9.885], [7.244, 10.468, 6.332], [8.555, 5.945, 5.562], [9.135, 7.288, 6.282], [4.018, 5.515, 13.3], [5.507, 2.467, 9.099], [8.223, 7.359, 7.64], [0.26, 7.228, 6.459], [1.817, 6.752, 6.495], [8.934, 8.699, 5.48], [10.289, 1.778, 10.631], [2.017, -0.008, 24.226], [6.251, 3.543, 20.493], [4.611, 1.742, 23.141], [0.89, 7.018, 20.523], [9.86, 5.242, 23.117], [9.905, 6.925, 19.128], [3.495, 3.491, 22.845], [7.409, 5.366, 20.449], [8.74, 3.493, 22.833], [3.626, 1.815, 19.291], [5.982, 1.746, 24.614], [8.424, 8.736, 24.651], [7.276, -0.009, 24.237], [10.072, 0.086, 19.06], [4.612, 5.244, 23.138], [8.803, 1.726, 19.446], [9.858, 8.742, 23.116], [3.169, 1.74, 24.662], [3.862, 1.624, 17.224], [2.085, 5.352, 20.708], [4.822, 6.926, 19.021], [7.277, 3.492, 24.234], [11.226, 1.742, 24.592], [2.021, 3.49, 24.227], [2.179, -0.401, 18.705], [7.394, 7.465, 18.38], [3.33, 3.821, 15.033], [6.022, -0.002, 22.655], [6.022, 6.992, 22.654], [8.425, 5.242, 24.648], [3.167, 5.242, 24.654], [4.915, 8.655, 21.019], [8.741, 6.992, 22.83], [11.269, -0.004, 22.636], [7.39, 1.765, 20.878], [2.119, 1.584, 20.634], [11.269, 6.996, 22.638], [10.112, 1.764, 21.014], [4.872, 1.942, 20.958], [7.278, 6.99, 24.232], [8.946, 5.053, 19.124], [8.425, 1.743, 24.65], [2.021, 6.993, 24.225], [4.875, 5.216, 20.954], [4.61, 8.745, 23.137], [5.981, 8.745, 24.609], [3.308, 5.172, 17.224], [3.166, 8.743, 24.658], [3.646, 8.738, 19.415], [10.103, 5.139, 20.939], [6.288, 0.003, 20.565], [7.408, 8.71, 20.7], [11.228, 5.243, 24.592], [5.981, 5.244, 24.614], [4.901, 3.571, 18.912], [6.268, 7.029, 20.484], [2.133, 8.717, 20.865], [3.478, 5.268, 19.275], [6.011, 5.297, 16.346], [0.992, 3.46, 20.53], [9.858, 1.743, 23.118], [0.985, -0.086, 20.498], [3.493, -0.006, 22.842], [11.269, 3.49, 22.64], [6.474, 2.556, 15.964], [3.496, 6.996, 22.844], [6.019, 3.497, 22.654], [2.181, 7.195, 18.815], [11.225, 8.748, 24.591], [8.74, -0.008, 22.839], [10.075, 8.766, 20.912], [8.824, 8.861, 19.174], [8.898, 5.277, 17.029], [5.598, 7.297, 16.875], [10.148, 3.389, 19.005], [7.674, 4.229, 15.68], [5.012, 0.067, 14.967], [8.882, 3.824, 14.101], [9.841, 8.728, 17.176], [8.709, 7.224, 16.441], [8.174, 0.942, 12.364], [0.665, 4.793, 15.038], [2.427, -0.894, 15.734], [8.104, 6.592, 12.45], [9.445, 6.329, 13.666], [2.242, 5.245, 15.74], [2.411, 3.49, 19.094], [7.138, 0.454, 13.689], [3.245, 1.235, 10.907], [4.339, 8.896, 17.439], [7.13, 8.181, 15.638], [4.454, 7.874, 14.949], [4.745, 3.594, 16.718], [4.65, 7.956, 12.18], [3.99, -0.048, 16.489], [1.992, 7.128, 15.707], [1.365, 8.622, 17.328], [5.909, 1.589, 14.512], [4.701, 0.038, 19.369], [6.158, 8.9, 13.978], [7.582, 0.079, 18.964], [7.633, 3.372, 18.919]]}, "run_times": ["melt and quench of 2 cells with the learned potential PET-MAD, 64 runs (174 atoms): 2,272 to 5,808 s each on 4 vCPUs (AMD EPYC, Intel Xeon).", "r²SCAN relaxation, 127 runs (174 atoms): 98 to 1,355 s each on 16 vCPUs (AMD EPYC, Intel Xeon).", "HSE06 single point, 4 runs (174 atoms): 565 to 763 s each on 16 vCPUs (AMD EPYC)."]}